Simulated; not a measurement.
{"formula": "Ba3GeO5", "space_group": "R3m", "property": "Pockels effect", "method": {"name": "r²SCAN perturbation theory for χ⁽²⁾, the Raman tensors, the Born charges and the vibrations at Γ, in a clamped cell at 0 K and at low optical frequency", "program": "The DFT code, with our own scripts for combining those by Veithen, Gonze and Ghosez's formula", "known_error": "In our tests of χ⁽²⁾, from which the electrons' part follows, on 17 crystals with gaps over 1.5 eV in r²SCAN, a main entry was typically 15% from the one measured with infrared light and at worst 3 times it, in NaNO₂, and small entries were far rougher."}, "notes": ["The electrons' response keeps r²SCAN's own gap, which is about 3.2 eV on its k-mesh, though a mesh can miss the band edges. The electrons' part of r doesn't rest on the vibrations, and is given for its own best directions.", "The remaining notes are on the crystal's structure and ground state.", "The gap in r²SCAN is typically 20 to 30% too narrow, by our tests."], "values": {"largest_r_pm_per_V": null, "largest_n3r_pm_per_V": null, "largest_n3r_over_the_permittivity_along_the_field_pm_per_V": null, "largest_electrons_part_pm_per_V": 0.8, "refractive_indices_for_light_polarised": {"across c": 1.841, "along c": 1.828}}, "measured": ["Measured on Ba3GeO5 (tetragonal): refractive index 1.9 (at 589 nm, least principal value).", "Measured on Ba3GeO5 (tetragonal): refractive index 1.91 (at 589 nm, greatest principal value)."], "structure": {"cell": {"a": 7.97, "c": 28.651}, "sites": [["Ba", "9b", 0.1569, 0.8431, 0], ["Ba", "9b", 0.1709, 0.8291, 0.7739], ["Ba", "9b", 0.1718, 0.8282, 0.5516], ["Ge", "3a", 0, 0, 0.226], ["Ge", "3a", 0, 0, 0.443], ["Ge", "3a", 0, 0, 0.6618], ["O", "3a", 0, 0, 0.0584], ["O", "3a", 0, 0, 0.288], ["O", "3a", 0, 0, 0.5042], ["O", "3a", 0, 0, 0.6004], ["O", "3a", 0, 0, 0.8185], ["O", "3a", 0, 0, 0.9421], ["O", "9b", 0.1208, 0.8792, 0.6819], ["O", "9b", 0.2122, 0.7878, 0.0898], ["O", "9b", 0.2125, 0.7875, 0.872]], "relaxed_in": "r²SCAN", "starting_structure": "a calculated one from the Materials Project"}, "ground_state": {"method": "r²SCAN", "program": "dft", "energy_above_hull_meV_per_atom": 60, "magnetic_order": "none"}, "notes_on_the_results": {"notes": ["No r is given. A vibration at Γ is imaginary, at 47i cm⁻¹, so in r²SCAN the crystal would distort, unless zero-point motion or heat holds it. The ions' response is given only at a minimum. That vibration's kinetic energy is 68% Ba and 32% O. Moving the atoms along the vibration at 47i cm⁻¹ would lower the space group to Cm, or further, depending on how its components are combined.", "The remaining notes are on the crystal's structure and ground state.", "The crystal lies 60 meV per atom above another structure of this formula, one from the Materials Project in space group P4/ncc."]}, "run_times": {"this_property": ["r²SCAN DFPT Raman tensors and χ⁽²⁾ with their ground state (27 atoms, 2×2×2 k-mesh, 4×4×4 k-mesh for the density and further k-points of its own for the field's response): 4.4 min on 16 vCPUs (Intel Xeon).", "r²SCAN DFPT Γ-point phonons, permittivity and Born charges with their ground state (27 atoms, 25 k-points, further k-points of its own for the field's response): 72 s on 16 vCPUs (AMD EPYC).", "Together these used 90 vCPU-minutes."]}}